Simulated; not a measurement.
{"formula": "TiAl5", "space_group": "P6_322", "property": "relaxed structure and formation energy", "method": {"name": "r²SCAN", "program": "dft", "known_error": "On alloys and other crystals with few anions or none in our tests, it missed measured formation enthalpies by 0.05 eV per atom and volumes by 1.5% on average. Its competing phases and elements may have used any of our builds. Put on one zero, their energies agreed within 0.13 meV per atom in nine of ten, but about one magnetic run in fifty ended in another state."}, "notes": ["A learned potential took the relaxation's first steps, and DFT finished it. No distortion of lower symmetry was looked for, except any that an order of spins or orbitals brings, so the crystal may be unstable against one.", "The hull is built from a list of measured and predicted phases of these elements, in the same method. Most of those were relaxed by a learned potential and then loosely by DFT, which in a few left the potential's cell as it was.", "In our tests the cohesive energies of 22 transition metals missed by 0.4 eV per atom on average, and a compound carries its elements' errors in proportion.", "The states at the Fermi level are averaged over about 0.1 eV.", "A label such as Al1 counts that element's sites, in the structure's order.", "The formation energy is relative to ω-Ti (lower in r²SCAN than its usual form) and fcc Al.", "Our list of phases has no other structure of this formula, so none was compared.", "r²SCAN can give a metal moments that are too large, or that the real one lacks, and can choose the wrong order."], "values": {"formation_energy_eV_per_atom": -0.204, "energy_above_hull_meV_per_atom": 89, "cohesive_energy_eV_per_atom": 3.98, "band_gap_eV": 0.0, "states_at_fermi_level_per_eV_per_atom": 0.4, "unenhanced_sommerfeld_coefficient_mJ_per_K2_per_mol_of_atoms": 0.94, "density_g_per_cm3": 3.17, "volume_Å3_per_atom": 15.96, "magnetic_order": "ferromagnetic", "kind_of_order_is_decided_in_this_method": true, "net_moment_μB_per_formula_unit": 1.38, "dimensions_of_bonding": 3, "is_polar": false, "nearest_neighbours_Å": {"Al–Al": 2.81, "Ti–Al": 2.81}, "neighbours": {"Ti": "12 Al (6 at 2.81 and 6 at 2.84 Å) [cuboctahedron]", "Al1": "9 Al (6 at 2.81 and 3 at 2.84 Å) and 3 Ti at 2.84 Å [cuboctahedron]", "Al2": "9 Al (6 at 2.81 and 3 at 2.84 Å) and 3 Ti at 2.84 Å [cuboctahedron]", "Al3": "10 Al (4 at 2.81, 4 at 2.84 and 2 at 2.85 Å) and 2 Ti at 2.81 Å [anticuboctahedron]"}, "lowest_mixture_of_other_formulas": [{"formula": "TiAl3", "space_group": "I4/mmm", "share_of_atoms": 0.667, "formation_energy_eV_per_atom": -0.44}, {"formula": "Al", "share_of_atoms": 0.333}], "energy_above_that_mixture_meV_per_atom": 89}, "structure": {"cell": {"a": 4.923, "c": 9.121}, "sites": [["Ti", "2c", "1/3", "2/3", 0.25], ["Al", "2b", 0, 0, 0.25], ["Al", "2d", "1/3", "2/3", 0.75], ["Al", "6g", 0.666, 0, 0]], "relaxed_in": "r²SCAN", "before_relaxation": {"source": "a calculated one from the Alexandria database", "space_group": "P6_322", "cell": {"a": 4.991, "c": 9.056}, "sites": [["Ti", "2c", "1/3", "2/3", 0.25], ["Al", "2b", 0, 0, 0.25], ["Al", "2d", "1/3", "2/3", 0.75], ["Al", "6g", 0.6623, 0, 0]]}}, "run_times": {"relaxation_and_ground_state": ["The learned potential PET-MAD, first guess at the structure, which DFT may not use (12 atoms): 10 s on 4 vCPUs (Intel Xeon).", "r²SCAN single point, 5 runs (12 atoms): from 9 s (196 k-points, light settings) to 21 s (192 k-points, spin-polarised, light settings) on 4 vCPUs (Intel Xeon), summing to 79 s.", "r²SCAN single point, 7 runs (spin-polarised): from 4 s (24 atoms, 98 k-points, light settings) to 34 s (24 atoms, 224 k-points) on 16 vCPUs, summing to 2.2 min.", "r²SCAN relaxation, 5 runs (spin-polarised): from 6 s (12 atoms, 256 k-points, 6 steps) to 39 s (24 atoms, 108 k-points, 5 steps) on 16 vCPUs, summing to 1.8 min.", "r²SCAN single point with band energies (12 atoms, 600 k-points, bands at 125 k-points, spin-polarised): 20 s on 16 vCPUs (Intel Xeon).", "Together these used 75 vCPU-minutes."]}}